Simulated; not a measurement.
{"formula": "LaSn", "space_group": "Cmmm", "property": "Bader charges", "method": {"name": "r²SCAN, with Bader's analysis of the density", "program": "our DFT code", "known_error": "In our tests on over 100 crystals, our DFT code's and VASP's mean charges of an element differed by 0.01 e in the median, and by about 0.3 e at most, in perchlorates, where our DFT code's match a calculation with all the electrons."}, "notes": ["A Bader charge is not an oxidation state: in a salt it's usually smaller, and in an alloy it also counts how the atoms share the space.", "Our own script averages the atoms' charges, and gives any maximum of the density on a bond between two like atoms of a non-metal or metalloid to those atoms.", "Electrons between the atoms, as in an electride, count as an atom's unless the density has a maximum there.", "The values leave out spin–orbit coupling."], "caution": "The crystal's structure or ground state is in some doubt; see the notes after the results.", "structure": {"cell": {"a": 7.378, "b": 9.182, "c": 3.544}, "sites": [["La", "4i", 0, 0.2233, 0], ["Sn", "4h", 0.2885, 0, 0.5]], "relaxed_in": "r²SCAN", "starting_structure": "a calculated one from the Alexandria database"}, "values": {"mean_charges_e": {"La": 1.17, "Sn": -1.17}, "mean_basin_volumes_Å3": {"La": 25.3, "Sn": 34.7}}, "ground_state": {"method": "r²SCAN", "program": "our DFT code", "energy_above_hull_meV_per_atom": 91, "magnetic_order": "antiferromagnetic"}, "notes_on_the_results": {"notes": ["The remaining notes are on the crystal's structure and ground state.", "The crystal lies 91 meV per atom above another structure of this formula, in space group Cmcm.", "Only some starts reach its moments, and DFT often gives such a metal moments that the real one lacks, so this one's may not be real."]}, "run_times": {"this_property": ["Our DFT code, r²SCAN single point with Bader charges (4 atoms, 1,782 k-points, spin-polarised): 81 s on 16 vCPUs (Intel Xeon)."]}}